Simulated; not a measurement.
{"formula": "Cs2VF6", "space_group": "Immm", "property": "orbital make-up of the electronic states", "method": {"name": "r²SCAN+U (U = 1 eV on V), with Löwdin's projections of the states", "program": "our DFT code", "known_error": "In our tests on eleven compounds of Cr to Ni, VASP's U, which acts on other orbitals than our DFT code's, gave the d states 1 to 9 points more of the valence edge, in one made the lowest empty state another band's, and moved the d states' centre up by up to 0.4 eV and the anion's p down by up to 0.6 in the five where those were compared, while another choice of orbitals often changes a share by 10 to 60% of itself."}, "notes": ["Our DFT code projects the states on free atoms' orbitals, made orthogonal by Löwdin's method, and our own script averages over energy, so counts and shares are approximate.", "A shell's centre is the mean energy of the middle 80% of its filled states, over all its element's atoms, and its marks are the means around their 10% and 90% points. Its count includes its share of the bonds, so a formally empty shell has one too.", "What a shell has below the lowest energy that is counted, as in the 2s bands of N, O and F, is left out, so its count can be short.", "Energies are from the valence-band top, and states are counted down to −12 eV, or −17 for Cs 5p. A shell may have gaps between its marks, so its centre is a mean and needn't be a level. Weight in a distant band can pull a mark far out, and the centre too.", "The U lowers the filled states of the shell that it acts on and raises the empty ones, so these figures depend on its size.", "The shares of the highest filled and the lowest empty state are means over any states that are degenerate with them. Those within 0.3 eV can differ, since a flatter band nearby can outweigh that state.", "The rest of the states lies in shells that aren't named, such as most elements' outer s, or in no orbital, as between the atoms. Most metals' empty p shells aren't projected on, so their neighbours' counts and shares take in part of that weight.", "The empty d shell of Cs isn't projected on, so the other atoms' shares take in part of that weight.", "These states are calculated without spin–orbit coupling, which would split Cs 5p.", "The remaining notes are on the crystal's structure and ground state.", "In our tests on five chlorides and bromides, the gap in r²SCAN with a U was up to 1.5 eV too narrow. We have tested no fluoride, whose gap may be several eV too narrow.", "r²SCAN+U can choose the wrong magnetic order, or give one to a crystal that really has none.", "A U can give moments to a compound with one d electron that really has none, as it does the metal SrVO₃, and VO₂, whose ions really pair.", "With a U, an order of the d orbitals can distort a crystal far more than it really does."], "caution": "The crystal's structure or ground state is in some doubt; see the notes after the results.", "values": {"filled_shells": {"Cs 5p": {"electrons_per_atom": 6.0, "centre_eV": -6.7, "lower_mark_eV": -7.0, "upper_mark_eV": -5.3}, "V 3d": {"electrons_per_atom": 2.7, "centre_eV": -4.13, "lower_mark_eV": -5.9, "upper_mark_eV": 0.0}, "F 2p": {"electrons_per_atom": 5.6, "centre_eV": -3.96, "lower_mark_eV": -5.5, "upper_mark_eV": -2.9}}, "shares_within_0.3_eV_of_the_valence_band_top_percent": {"V 3d": 69, "F 2p": 28, "the rest": 3}, "shares_within_0.3_eV_of_the_conduction_band_bottom_percent": {"V 3d": 79, "F 2p": 18, "the rest": 2}, "shares_of_the_highest_filled_state_percent": {"V 3d": 67, "F 2p": 30, "the rest": 2}, "shares_of_the_lowest_empty_state_percent": {"V 3d": 79, "F 2p": 17, "the rest": 4}, "other_spins_edge_below_the_valence_band_top_eV": 2.78, "other_spins_edge_above_the_conduction_band_bottom_eV": 0.72, "top_and_bottom_have_opposite_spins": false}, "structure": {"cell": {"a": 6.29, "b": 6.319, "c": 9.144}, "sites": [["Cs", "4i", 0, 0, 0.2495], ["V", "2b", 0, 0.5, 0.5], ["F", "4j", 0.5, 0, 0.2045], ["F", "8n", 0.2962, 0.2089, 0]], "relaxed_in": "r²SCAN+U (U = 1 eV on V)", "starting_structure": "a calculated one from the Materials Cloud three-dimensional crystals database, as copied in the data set Massive Atomic Diversity"}, "ground_state": {"method": "r²SCAN+U", "program": "our DFT code", "energy_above_hull_meV_per_atom": 0, "magnetic_order": "ferromagnetic", "kind_of_order_is_decided_in_this_method": false}, "notes_on_the_results": {"notes": ["The highest energy at which Cs 5p holds most of the states is −6.35 eV, and the next band begins 0.60 eV above that.", "The remaining notes are on the crystal's structure and ground state.", "The crystal's structure is within 0.1 Å of space group I4/mmm.", "The crystal's relaxation began in space group Fm-3m with 9 atoms in the primitive cell, and didn't keep that symmetry.", "The magnetic order is undecided, since the lowest states are too close to rank with confidence.", "The gap depends on the order: in r²SCAN+U and on the same k-points, another state, with opposed spins and no net moment, has a gap that is 0.08 eV wider.", "The electrons with a U may settle in several states, and this is the lowest that a search found in this cell."]}, "run_times": {"this_property": ["Our DFT code, r²SCAN+U single point with density of states (9 atoms, 6×6×6 k-mesh, 12×12×12 k-mesh for the density of states, spin-polarised): 33 s on 16 vCPUs (AMD EPYC)."]}}